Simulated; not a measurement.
{"formula": "AcMgPuO6", "space_group": "P312", "property": "relaxed structure and formation energy", "method": {"name": "r²SCAN+U (U = 1 eV on Pu)", "program": "dft", "known_error": "On 18 oxides and halides of Np and Pu in our tests, each left out of the fit of its elements' energies, it missed measured formation enthalpies by 0.04 eV per atom on average, but, partly against estimated enthalpies, it put some halides 0.05 to 0.27 too low."}, "notes": ["A learned potential took the relaxation's first steps, and DFT finished it. No distortion of lower symmetry was looked for, except any that an order of spins or orbitals brings, so the crystal may be unstable against one.", "The values with spin–orbit coupling rest on a further run, with no atom moved and the spins started along c. All the others leave it out.", "The hull is built from a list of measured and predicted phases of these elements, in the same method. Most of those were relaxed by a learned potential and then loosely by DFT, which in a few left the potential's cell as it was.", "The energies of the metals with a U, and of O₂, F₂ and Cl₂, each have a shift that is fitted to measured formation enthalpies.", "The density takes Pu's mass number as 244.", "The formation energy is relative to hcp Mg, fcc Ac, Pu's fitted energy and O₂'s fitted energy.", "Our list of phases has no other structure of this formula, so none was compared.", "The moments on plutonium are the spins alone, without the orbital moment, which opposes the spin and is usually as large or larger. The real moments on plutonium, and their order, may be quite different, or they may vanish.", "Actinium and plutonium have no stable isotopes, so this crystal is radioactive.", "The formation energy isn't corrected for spin–orbit coupling.", "In our tests on NpO₂ and PuO₂, the gap in r²SCAN+U was 0.9 to 1.4 eV too narrow (against the measured gaps in McCleskey et al., J. Appl. Phys. 113, 013515, 2013).", "With spin–orbit coupling a gap in r²SCAN+U is usually too narrow, so it needn't be nearer the real one than the gap without.", "r²SCAN+U can choose the wrong magnetic order, or give one to a crystal that really has none."], "caution": "Some of these results are doubtful; see the notes after them.", "structure": {"cell": {"a": 5.39, "c": 5.378}, "sites": [["Mg", "1a", 0, 0, 0], ["Ac", "1d", "1/3", "2/3", 0.5], ["Pu", "1e", "2/3", "1/3", 0], ["O", "6l", 0.3464, 0.04, 0.2077]], "relaxed_in": "r²SCAN+U (U = 1 eV on Pu)", "before_relaxation": {"source": "a calculated one from the Alexandria database", "space_group": "P312", "cell": {"a": 5.442, "c": 5.388}, "sites": [["Mg", "1a", 0, 0, 0], ["Ac", "1d", "1/3", "2/3", 0.5], ["Pu", "1e", "2/3", "1/3", 0], ["O", "6l", 0.3475, 0.0388, 0.2089]]}}, "values": {"formation_energy_eV_per_atom": -2.927, "energy_above_hull_meV_per_atom": 44, "band_gap_eV": 1.95, "gap_is_direct": true, "least_direct_gap_eV": 1.95, "density_g_per_cm3": 7.26, "volume_Å3_per_atom": 15.03, "magnetic_order": "ferromagnetic", "kind_of_order_is_decided_in_this_method": false, "net_moment_μB_per_formula_unit": 1.0, "band_gap_with_spin_orbit_eV": 1.61, "dimensions_of_bonding": 3, "is_polar": false, "nearest_neighbours_Å": {"Pu–O": 2.0, "Mg–O": 2.09, "Ac–O": 2.53}, "neighbours": {"Mg": "6 O at 2.09 Å [MgO₆ octahedron, angles 79 to 94°]", "Ac": "6 O at 2.53 Å [AcO₆ octahedron, angles 85 to 97°]", "Pu": "6 O at 2.00 Å [PuO₆ octahedron, angles 83 to 94°]", "O": "1 Pu at 2.00 Å, 1 Mg at 2.09 Å and 1 Ac at 2.53 Å"}, "shortest_distances_of_other_pairs_Å": {"Mg–Pu": 3.11}, "lowest_mixture_of_other_formulas": [{"formula": "AcPuO4", "space_group": "C2/c", "share_of_atoms": 0.667, "formation_energy_eV_per_atom": -3.441, "structure_is_from": "our own calculations"}, {"formula": "MgO", "space_group": "Fm-3m", "share_of_atoms": 0.222, "formation_energy_eV_per_atom": -3.047, "structure_is_from": "the Materials Project"}, {"formula": "O2", "share_of_atoms": 0.111}], "energy_above_that_mixture_meV_per_atom": 44}, "notes_on_the_results": {"notes": ["Another state ties with parallel spins, which are shown by convention.", "The lowest orders that were compared lie within 1 meV per magnetic atom of each other, so in this method the crystal would order only below about 10 K, if at all, unless other pairs of spins couple more strongly.", "Through its 6 O, Mg shares edges with 3 Pu, and corners with 6 Ac. Through its 6 O, Ac shares corners with 6 Mg and 6 Pu. Through its 6 O, Pu shares edges with 3 Mg, and corners with 6 Ac.", "The magnetic order is undecided, since the lowest states are too close to rank with confidence.", "The gap depends on the order: in r²SCAN+U and on the same k-points, another state, with opposed spins and no net moment, has a gap that is 0.06 eV wider.", "Occupations of the f shells' natural orbitals, out of 1 for each spin, with U = 1 eV on Pu: Pu, majority 0.99, 0.52 × 3, 0.22 × 2, 0.21 and minority 0.37, 0.35 × 2, 0.19 × 3, 0.01. These 5f orbitals are found without spin–orbit coupling, which would mix them, so the real states are combinations of them.", "The electrons with a U may settle in several states, and this is the lowest that a search found in this cell.", "The band gap is direct, at Γ. Both edges of the gap belong to the majority spin."]}, "run_times": {"relaxation_and_ground_state": ["The learned potential PET-OMat, first guess at the structure, which DFT may not use (9 atoms): 9 s on 4 vCPUs (Intel Xeon).", "r²SCAN+U single point, 10 runs: from 16 s (9 atoms, 4×4×4 k-mesh, light settings) to 2.3 min (9 atoms, 392 k-points, spin-polarised) on 4 vCPUs (Intel Xeon), summing to 8.8 min.", "r²SCAN+U single point, 2 runs (spin-polarised): 19 s (9 atoms, 81 k-points) and 21 s (18 atoms, 196 k-points) on 16 vCPUs (AMD EPYC).", "r²SCAN+U search for the lowest filling of the orbitals, 2 runs (9 atoms, 3×3×3 k-mesh, spin-polarised, light settings): 13 to 77 s each on 4 vCPUs (Intel Xeon).", "r²SCAN+U relaxation (9 atoms, 81 k-points, spin-polarised, 6 steps): 2.0 min on 4 vCPUs (Intel Xeon).", "r²SCAN+U single point with band energies (9 atoms, 392 k-points, bands at 65 k-points, spin-polarised): 18 s on 16 vCPUs (AMD EPYC).", "r²SCAN+U single point with band energies, 2 runs (9 atoms, spin-polarised): 28 s (4×4×4 k-mesh, bands at 8 k-points) and 2.4 min (392 k-points, bands at 3 k-points) on 4 vCPUs (Intel Xeon).", "r²SCAN+U+SOC single point with band energies (9 atoms, 4×4×4 k-mesh, bands at 8 k-points): 2.2 min on 4 vCPUs (Intel Xeon).", "r²SCAN+U+SOC single point with band energies (9 atoms, 4×4×4 k-mesh, with a search for the band edges over many further k-points): 4.5 min on 16 vCPUs (Intel Xeon).", "Together these used 2.6 vCPU-hours."]}}